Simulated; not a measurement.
{"formula": "KCuGaF6", "space_group": "P2_1/c", "property": "relaxed structure and formation energy", "method": {"name": "r²SCAN", "program": "dft", "known_error": "On oxides and halides in our tests, it missed measured formation enthalpies by 0.07 eV per atom and volumes by 1% on average. Its competing phases and elements may have used any of our builds. Put on one zero, their energies agreed within 0.13 meV per atom in nine of ten, but about one magnetic run in fifty ended in another state."}, "notes": ["A learned potential took the relaxation's first steps, and DFT finished it. No distortion of lower symmetry was looked for, except any that an order of spins or orbitals brings, so the crystal may be unstable against one.", "The hull is built from a list of measured and predicted phases of these elements, in the same method. Most of those were relaxed by a learned potential and then loosely by DFT, which in a few left the potential's cell as it was.", "In our tests the cohesive energies of 22 transition metals missed by 0.4 eV per atom on average, and a compound carries its elements' errors in proportion.", "A label such as Ga1 counts that element's sites, in the structure's order.", "The formation energy is relative to bcc K, fcc Cu, α-Ga and F₂ molecules.", "Our list of phases has no other structure of this formula, so none was compared.", "r²SCAN can choose the wrong magnetic order, or give one to a crystal that really has none."], "caution": "Some of these results are doubtful; see the notes after them.", "structure": {"cell": {"a": 7.294, "b": 9.879, "c": 6.697, "beta": 93.62}, "sites": [["K", "4e", 0.2406, 0.1147, 0.5004], ["Cu", "4e", 0.255, 0.7343, 0.8211], ["Ga", "2a", 0, 0, 0], ["Ga", "2b", 0.5, 0, 0], ["F", "4e", 0.0253, 0.1642, 0.1323], ["F", "4e", 0.0751, 0.5897, 0.7417], ["F", "4e", 0.2457, 0.0188, 0.9148], ["F", "4e", 0.2449, 0.6657, 0.0817], ["F", "4e", 0.445, 0.5566, 0.7533], ["F", "4e", 0.4918, 0.6819, 0.4064]], "relaxed_in": "r²SCAN", "before_relaxation": {"source": "a measured one from the Crystallography Open Database", "space_group": "P2_1/c", "cell": {"a": 7.286, "b": 9.895, "c": 6.763, "beta": 93.12}, "sites": [["K", "4e", 0.2415, 0.1157, 0.4981], ["Cu", "4e", 0.2551, 0.7347, 0.8156], ["Ga", "2a", 0, 0, 0], ["Ga", "2b", 0.5, 0, 0], ["F", "4e", 0.0215, 0.1629, 0.1319], ["F", "4e", 0.0737, 0.5892, 0.7374], ["F", "4e", 0.2462, 0.018, 0.9192], ["F", "4e", 0.2457, 0.669, 0.0761], ["F", "4e", 0.4451, 0.5633, 0.7478], ["F", "4e", 0.4937, 0.6776, 0.3986]]}}, "values": {"formation_energy_eV_per_atom": -2.63, "energy_above_hull_meV_per_atom": 0, "cohesive_energy_eV_per_atom": 4.06, "band_gap_eV": 1.55, "gap_is_direct": false, "least_direct_gap_eV": 1.56, "density_g_per_cm3": 3.95, "volume_Å3_per_atom": 13.38, "magnetic_order": "antiferromagnetic", "kind_of_order_is_decided_in_this_method": true, "net_moment_μB_per_formula_unit": 0.0, "dimensions_of_bonding": 3, "is_polar": false, "nearest_neighbours_Å": {"Ga–F": 1.85, "Cu–F": 1.88, "K–F": 2.8}, "neighbours": {"K": "9 F at 2.80 to 2.97 Å [2 more F at 3.51 to 3.58 Å]", "Cu": "6 F (4 at 1.88 to 1.99 and 2 at 2.30 to 2.32 Å)", "Ga1 and Ga2": "6 F at 1.85 to 1.92 Å [GaF₆ octahedron, angles 86 to 94°]", "F1 and F5": "1 Ga at 1.85 Å, 1 Cu at 2.30 to 2.32 Å (Ga–F–Cu 112 to 125°) and 2 K at 2.80 to 2.88 Å", "F2": "1 Ga at 1.90 Å, 1 Cu at 1.99 Å (Ga–F–Cu 136°) and 2 K at 2.88 and 2.97 Å", "F3": "2 Ga at 1.91 and 1.92 Å (144° apart) and 1 K at 2.93 Å", "F4": "2 Cu at 1.88 Å (127° apart) and 1 K at 2.82 Å", "F6": "1 Ga at 1.90 Å, 1 Cu at 1.97 Å (Ga–F–Cu 120°) and 1 K at 2.84 Å"}, "shortest_distances_of_other_pairs_Å": {"Cu–Ga": 3.35, "Cu–Cu": 3.36, "Ga–Ga": 3.65, "K–Cu": 3.66, "K–Ga": 3.85}, "lowest_mixture_of_other_formulas": [{"formula": "KGaF4", "space_group": "Pnma", "share_of_atoms": 0.667, "formation_energy_eV_per_atom": -3.027, "structure_is_from": "the Materials Project"}, {"formula": "CuF2", "space_group": "P2_1/c", "share_of_atoms": 0.333, "formation_energy_eV_per_atom": -1.833, "structure_is_from": "the Materials Project"}], "energy_above_that_mixture_meV_per_atom": 0}, "measured": ["Measured at an unlisted temperature: a = 7.286 Å, b = 9.895 Å, c = 6.763 Å and β = 93.12° (Zeitschrift für anorganische und allgemeine Chemie 631, 115, 2005; COD 1536232). The relaxed volume is 1.1% smaller. In the measured cell, the relaxed fractional coordinates put every atom within 0.08 Å of its measured place.", "Measured: volume 13.52 Å³/atom (diffraction)."], "notes_on_the_results": {"notes": ["Through its 6 F, Cu shares corners with 2 Cu (Cu–F–Cu 127°) and 4 Ga. Through its 6 F, each Ga shares corners with 4 Cu and 2 Ga (Ga–F–Ga 144°). That count leaves out K.", "The relaxed crystal is itself among the listed phases, one from the Materials Project, and the Materials Project or the COD lists a sample in its space group.", "The band gap is indirect, from Γ to the zone-boundary point k = (0, 0, 0.5). The least direct gap lies at the zone-boundary point k = (0, 0, 0.5). Here k is in the reciprocal axes of the conventional cell.", "Without a U, the gap in r²SCAN of a compound with moments on an open d shell can be several times too narrow."]}, "run_times": {"relaxation_and_ground_state": ["The learned potential PET-MAD, first guess at the structure, which DFT may not use (36 atoms): 16 s on 4 vCPUs (AMD EPYC).", "r²SCAN single point, 19 runs (spin-polarised): from 12 s (36 atoms, 24 k-points) to 64 s (36 atoms, 90 k-points) on 16 vCPUs, summing to 6.7 min.", "r²SCAN single point (36 atoms, 24 k-points, light settings): 20 s on 4 vCPUs (AMD EPYC).", "r²SCAN relaxation (36 atoms, 24 k-points, spin-polarised, 7 steps): 35 s on 16 vCPUs (AMD EPYC).", "r²SCAN single point with band energies, 3 runs (36 atoms, 90 k-points, spin-polarised): from 62 s (bands at 9 k-points) to 90 s (bands at 65 k-points) on 16 vCPUs (AMD EPYC), summing to 3.7 min.", "Together these used 3.0 vCPU-hours."]}}